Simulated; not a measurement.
{"formula": "C12H4O2S5", "space_group": "P-1", "property": "Bader charges", "method": {"name": "r²SCAN+rVV10, with Bader's analysis of the density", "program": "our DFT code", "known_error": "In our tests on over 100 crystals, our DFT code's and VASP's mean charges of an element differed by 0.01 e in the median, and by about 0.3 e at most, in perchlorates, where our DFT code's match a calculation with all the electrons."}, "notes": ["Sites are numbered by element in the order of the structure's list, and are given only where an element's atoms differ by 0.05 e or more.", "A Bader charge is not an oxidation state: in a salt it's usually smaller, and in an alloy it also counts how the atoms share the space.", "Our own script averages the atoms' charges, and gives any maximum of the density on a bond between two like atoms of a non-metal or metalloid to those atoms."], "caution": "The crystal's structure or ground state is in some doubt; see the notes after the results.", "structure": {"cell": {"a": 7.168, "b": 7.641, "c": 10.747, "alpha": 90.34, "beta": 86.43, "gamma": 85.2}, "sites": [["C", "2i", 0.1276, 0.4275, 0.3663], ["C", "2i", 0.149, 0.253, 0.3965], ["C", "2i", 0.1881, 0.149, 0.2879], ["C", "2i", 0.1932, 0.2431, 0.1785], ["C", "2i", 0.22, 0.1355, 0.0678], ["C", "2i", 0.2334, 0.9572, 0.091], ["C", "2i", 0.2658, 0.8552, 0.9812], ["C", "2i", 0.2729, 0.9606, 0.8745], ["C", "2i", 0.3028, 0.8601, 0.7632], ["C", "2i", 0.3217, 0.68, 0.7865], ["C", "2i", 0.3574, 0.5739, 0.6782], ["C", "2i", 0.3648, 0.6758, 0.574], ["H", "2i", 0.1017, 0.5402, 0.4275], ["H", "2i", 0.1364, 0.2041, 0.4907], ["H", "2i", 0.3779, 0.432, 0.6773], ["H", "2i", 0.3893, 0.634, 0.4779], ["O", "2i", 0.0499, 0.8386, 0.2957], ["O", "2i", 0.3926, 0.8381, 0.2934], ["S", "2i", 0.1513, 0.4624, 0.2088], ["S", "2i", 0.2172, 0.9211, 0.2546], ["S", "2i", 0.2433, 0.1817, 0.9119], ["S", "2i", 0.2995, 0.6335, 0.9442], ["S", "2i", 0.3286, 0.8974, 0.6059]], "relaxed_in": "r²SCAN+rVV10", "starting_structure": "a measured one from the Crystallography Open Database"}, "values": {"mean_charges_e": {"C": -0.15, "H": 0.12, "O": -1.36, "S": 0.82}, "charges_of_unlike_sites_e": {"C1": -0.24, "C2": 0.04, "C3": -0.18, "C4": -0.22, "C5": -0.18, "C6": -0.15, "C7": -0.16, "C8": -0.15, "C9": -0.18, "C10": -0.19, "C11": 0.03, "C12": -0.25, "S1": 0.39, "S2": 2.68, "S3": 0.39, "S4": 0.28, "S5": 0.34}, "mean_basin_volumes_Å3": {"C": 10.5, "H": 6.0, "O": 18.0, "S": 20.8}}, "ground_state": {"method": "r²SCAN+rVV10", "program": "our DFT code", "energy_above_hull_meV_per_atom": 327, "magnetic_order": "none"}, "notes_on_the_results": {"notes": ["The remaining notes are on the crystal's structure and ground state.", "In our tests on crystals of molecules, so narrow a gap in r²SCAN+rVV10 was typically 25 to 40% narrower than HSE06's, which may itself be too narrow."]}, "run_times": {"this_property": ["Our DFT code, r²SCAN+rVV10 single point with Bader charges (46 atoms, 72 k-points): 53 s on 16 vCPUs (Intel Xeon)."]}}